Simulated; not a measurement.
{"material": "amorphous In₄₁Si₂₄Sn₂₃Mg₁₂ oxide", "family": "amorphous oxide semiconductors", "design": {"base": "In", "second": "Mg", "second_percent": 12, "third": "Si", "third_percent": 24, "fourth": "Sn", "fourth_percent": 23}, "nominal_atomic_percent": {"In": 15.33, "Mg": 4.49, "O": 62.62, "Si": 8.97, "Sn": 8.6}, "method": "One cell of this glass, which learned potentials quenched from the melt and DFT then relaxed. One cell's values scatter about the glass's. Springs kept the hot anions from pairing. So fast a quench leaves more disorder than a real glass has, and the composition may really crystallise or unmix. VASP then calculated the cells in r²SCAN+rVV10 at one k-point, without spin. A cell counts as relaxed if no force is over 0.15 eV/Å. A learned potential proposes how the ions follow a strain or a field, and directions in which it slides are pinned. That can leave one cell's modulus a fifth too high. The moduli are Voigt's averages, an upper bound. Neighbours are counted within 1.32 times the cation's usual distance to its three nearest anions, and their means are over the cations. The mean bond length averages each kind of bond's median. The formation energy is from the elements' crystals and molecules, whose runs had their own cutoff and k-meshes, with no correction. The electrons' responses are plain r²SCAN's. The spectrum is of independent electrons on a finer mesh, with the empty bands raised by HSE06's shift. Tauc's line is fitted where α is 30,000 to 200,000 per cm, and no gap is given where it ends well below the cells' lowest transitions. The index is at 633 nm, from ε∞ in a finite field, with that spectrum's dispersion.", "check_against_measurements": {"summary": "Against measurements on dense films and bulk glasses of oxides and oxynitrides, this method's mean error, and its root-mean-square error in a change, were: density 1% low and 5% (45 cases); Young's modulus 18% low and 21% (29 cases); index 1% high and 3% (34 cases); dielectric constant κ 3% low and 37% (76 cases); Tauc gap 13% low and 23% (31 cases, and 1 with no value). Over amorphous materials of all sorts, they were 1% high and 2% for 50 bond lengths, and 1% high and 13% for 53 coordination numbers. No formation energy or thermal conductivity was compared.", "properties": {"density": {"bar": "met", "least_change_taken_as_resolved": "12%"}, "Young's modulus": {"bar": "missed, with an error in a change of 21% (23% among films), against a bar of 11% and 64% for predicting no change", "least_change_taken_as_resolved": "26%"}, "refractive index": {"bar": "missed, with an error in a change of 4.1% among films, against a bar of 3.5% and 19% for predicting no change", "least_change_taken_as_resolved": "7%"}, "dielectric constant κ": {"bar": "missed, with an error in a change of 37% (45% among films), against a bar of 15% and 90% for predicting no change", "least_change_taken_as_resolved": "57%"}, "mean bond length": {"bar": "missed, with an error in a change of 2.7% among films, against a bar of 2% and 22% for predicting no change", "least_change_taken_as_resolved": "4%"}, "mean coordination number": {"bar": "missed, with an error in a change of 13% (15% among films), against a bar of 10% and 69% for predicting no change", "least_change_taken_as_resolved": "17%"}}}, "atoms_in_the_cell": {"In": 16, "Mg": 5, "O": 63, "Si": 9, "Sn": 8}, "density_g_per_cm3": 5.294, "youngs_modulus_gpa": 69.265, "mean_coordination": 5.132, "mean_bond_length_angstrom": 2.0, "formation_energy_ev_per_atom": -2.202, "bulk_modulus_gpa": 64.358, "shear_modulus_gpa": 26.224, "failures": [], "structure_from_the_learned_potential": {"cubic_cell_side_angstrom": 10.968, "positions_angstrom": {"In": [[3.91, 8.174, 8.543], [10.287, 3.467, 0.774], [0.781, 8.541, 7.665], [9.421, 6.696, 5.66], [1.54, 0.291, 6.066], [1.224, 6.11, 10.165], [2.302, 5.298, 4.671], [4.487, 4.64, 10.438], [6.597, 10.45, 9.779], [10.286, 6.427, 2.182], [10.571, 8.822, 0.094], [7.353, 9.863, 6.153], [2.785, 7.117, 1.836], [2.496, 3.426, 1.596], [7.701, 7.475, 8.541], [8.807, 9.131, 3.113]], "Mg": [[8.475, 4.126, 3.302], [1.885, 10.887, 2.414], [9.137, 1.391, 4.563], [5.0, 1.651, 0.352], [6.484, 2.318, 8.671]], "O": [[0.953, 3.883, 4.615], [5.881, 4.215, 5.568], [8.263, 0.216, 3.064], [0.183, 1.377, 4.891], [1.998, 3.957, 7.594], [7.377, 8.587, 10.309], [6.521, 5.219, 3.158], [4.994, 1.145, 9.411], [3.666, 0.798, 6.265], [7.64, 3.563, 7.546], [5.289, 9.803, 8.164], [8.85, 4.913, 1.398], [2.656, 9.405, 7.327], [10.307, 5.483, 7.078], [0.497, 7.765, 5.763], [1.659, 1.926, 2.806], [8.577, 0.586, 6.208], [8.892, 3.315, 10.103], [10.783, 8.348, 3.291], [1.968, 1.059, 8.231], [3.488, 0.487, 0.966], [8.533, 5.793, 9.389], [7.784, 0.923, 8.963], [0.216, 4.399, 9.695], [8.554, 8.585, 5.06], [8.064, 3.01, 4.912], [7.6, 6.419, 6.699], [4.837, 7.104, 2.23], [0.189, 10.556, 1.294], [6.167, 3.417, 10.279], [2.469, 6.522, 8.415], [2.062, 7.19, 3.807], [10.445, 2.306, 8.087], [0.053, 7.741, 9.353], [2.721, 9.174, 1.614], [9.068, 8.083, 1.3], [4.501, 4.687, 8.3], [5.78, 10.583, 5.12], [10.957, 10.371, 7.152], [9.147, 1.354, 0.919], [10.074, 2.784, 3.026], [7.22, 2.637, 2.36], [0.48, 1.88, 10.883], [5.574, 7.091, 8.152], [3.163, 6.13, 0.067], [10.122, 10.669, 9.939], [3.529, 5.725, 6.243], [2.757, 3.311, 10.418], [6.047, 1.871, 6.525], [4.584, 3.243, 1.381], [6.637, 0.556, 0.81], [5.446, 7.068, 4.872], [4.827, 1.915, 4.125], [9.463, 5.729, 3.888], [6.155, 6.021, 0.103], [0.788, 7.253, 0.923], [1.673, 9.902, 4.347], [3.562, 4.613, 3.217], [3.046, 9.677, 9.91], [8.297, 9.369, 7.928], [5.107, 9.302, 0.357], [0.823, 4.693, 1.561], [7.043, 7.825, 2.794]], "Si": [[3.058, 5.129, 7.702], [7.744, 1.175, 1.807], [10.464, 0.634, 0.266], [5.928, 6.747, 3.398], [1.034, 8.402, 4.343], [5.082, 1.013, 5.447], [7.029, 3.153, 6.1], [3.596, 9.927, 0.486], [0.523, 2.57, 3.822]], "Sn": [[3.699, 0.102, 8.293], [9.513, 4.216, 8.332], [6.386, 7.843, 0.88], [1.312, 2.737, 9.075], [5.355, 3.569, 3.199], [7.621, 4.686, 10.794], [9.438, 0.406, 8.003], [5.663, 5.955, 6.514]]}}, "structure_relaxed_by_dft": {"cubic_cell_side_angstrom": 10.936, "positions_angstrom": {"In": [[3.894, 8.104, 8.676], [10.298, 3.477, 0.785], [0.814, 8.459, 7.643], [9.37, 6.684, 5.669], [1.515, 0.29, 6.059], [1.212, 6.092, 10.128], [2.226, 5.277, 4.616], [4.475, 4.697, 10.379], [6.601, 10.4, 9.737], [10.279, 6.437, 2.198], [10.469, 8.783, 0.073], [7.241, 9.8, 6.192], [2.785, 7.116, 1.788], [2.518, 3.343, 1.584], [7.696, 7.42, 8.534], [8.763, 9.133, 3.157]], "Mg": [[8.47, 4.138, 3.292], [1.87, 10.816, 2.448], [9.069, 1.365, 4.556], [5.037, 1.701, 0.312], [6.441, 2.291, 8.611]], "O": [[1.009, 3.749, 4.699], [5.828, 4.207, 5.537], [8.215, 0.246, 3.058], [0.131, 1.296, 4.841], [1.981, 3.915, 7.548], [7.399, 8.549, 10.301], [6.517, 5.259, 3.18], [4.968, 1.132, 9.355], [3.638, 0.784, 6.214], [7.603, 3.541, 7.513], [5.308, 9.736, 8.124], [8.855, 4.931, 1.403], [2.695, 9.323, 7.34], [10.259, 5.462, 7.073], [0.514, 7.702, 5.742], [1.653, 1.878, 2.798], [8.518, 0.535, 6.186], [8.871, 3.267, 10.106], [10.734, 8.364, 3.3], [1.977, 1.042, 8.206], [3.532, 0.543, 0.967], [8.482, 5.73, 9.382], [7.763, 0.923, 8.924], [0.211, 4.375, 9.669], [8.495, 8.55, 5.095], [8.017, 3.0, 4.872], [7.548, 6.361, 6.693], [4.814, 7.09, 2.234], [0.203, 10.498, 1.287], [6.119, 3.415, 10.198], [2.39, 6.508, 8.329], [2.029, 7.16, 3.749], [10.415, 2.279, 8.059], [10.934, 7.693, 9.315], [2.755, 9.182, 1.642], [9.006, 8.053, 1.339], [4.468, 4.712, 8.224], [5.744, 10.54, 5.056], [0.004, 10.295, 7.142], [9.156, 1.346, 0.926], [10.064, 2.81, 2.999], [7.218, 2.685, 2.294], [0.529, 1.873, 10.857], [5.56, 7.066, 8.19], [3.231, 6.333, 10.837], [10.105, 10.642, 9.903], [3.477, 5.711, 6.171], [2.752, 3.386, 10.368], [6.007, 1.858, 6.483], [4.609, 3.291, 1.356], [6.637, 0.567, 0.782], [5.416, 7.097, 4.91], [4.823, 1.925, 4.073], [9.504, 5.697, 3.906], [6.156, 5.994, 0.145], [0.784, 7.259, 0.909], [1.701, 9.858, 4.361], [3.536, 4.61, 3.196], [3.047, 9.678, 9.91], [8.271, 9.322, 7.931], [5.115, 9.264, 0.339], [0.904, 4.707, 1.549], [6.984, 7.884, 2.836]], "Si": [[3.004, 5.121, 7.627], [7.734, 1.197, 1.782], [10.468, 0.629, 0.266], [5.889, 6.78, 3.431], [1.035, 8.372, 4.336], [5.05, 1.006, 5.389], [6.982, 3.149, 6.065], [3.622, 9.942, 0.509], [0.516, 2.517, 3.818]], "Sn": [[3.703, 0.059, 8.234], [9.471, 4.176, 8.318], [6.401, 7.823, 0.902], [1.316, 2.719, 9.038], [5.341, 3.612, 3.199], [7.593, 4.624, 10.801], [9.409, 0.369, 7.967], [5.598, 5.938, 6.528]]}}, "run_times": ["melt and quench on the learned potential PET-MAD-S 1.6 (with VASP's single points, to correct its pressure), 6 runs (96 to 104 atoms): 2,412 to 3,794 s each on 16 vCPUs (AMD EPYC).", "r²SCAN+rVV10 relaxation in VASP, 6 runs (96 to 104 atoms): 1,229 to 6,366 s each on 16 vCPUs (AMD EPYC).", "r²SCAN response to a field in VASP, 4 runs (96 to 104 atoms): 1,995 to 3,072 s each on 16 vCPUs (AMD EPYC).", "r²SCAN+rVV10 force constants in VASP, 4 runs (96 to 104 atoms): 692 to 1,119 s each on 16 vCPUs (AMD EPYC, Intel Xeon).", "r²SCAN+rVV10 elastic constants in VASP, 6 runs (96 to 104 atoms): 1,275 to 2,246 s each on 16 vCPUs (AMD EPYC, Intel Xeon).", "HSE06 levels in VASP, 4 runs (96 to 104 atoms): 214 to 324 s each on 16 vCPUs (AMD EPYC).", "r²SCAN optical spectrum in VASP, 4 runs (96 to 104 atoms): 1,355 to 2,183 s each on 16 vCPUs (AMD EPYC)."]}